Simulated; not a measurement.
{"formula": "K2AtCl", "space_group": "R-3m", "property": "refractive index and optical absorption", "method": {"name": "r²SCAN+rVV10 by independent particles, moved to HSE06's gap, without excitons, local fields, phonons or spin–orbit coupling", "program": "dft", "known_error": "In our tests on 54 crystals with direct gaps over 1.2 eV, it missed the refractive index measured below the gap by 3% on average, while Abbe numbers were about a quarter too high, and absorption near the edge was often only half the measured."}, "notes": ["If p, d or f levels of At form a band edge, spin–orbit coupling mixes them, which can shrink the spread between polarisations.", "The onsets rest on HSE06's gap, which is too narrow in such halides, and leave out excitons, which lower a real edge and so take back part of that error. In our tests on five, that gap lay from 1.5 eV under the measured edge of absorption to 0.3 above it.", "The remaining notes are on the crystal's structure and ground state.", "Nearly all the compounds of At from which the hull is built are copies of like elements' compounds, so a missing competing phase is likelier than usual.", "Spin–orbit coupling, left out unless a result names it, is strong in At. In our r²SCAN tests it raised four astatides' formation energies by 0.2 eV per At atom, lowered KAtF₄'s by as much, and narrowed the astatides' gaps by up to 0.9 eV.", "The gap in r²SCAN+rVV10 is typically 20 to 30% too narrow, by our tests.", "With spin–orbit coupling a gap in r²SCAN+rVV10 is usually too narrow, so it needn't be nearer the real one than the gap without."], "caution": "Some of these results are doubtful; see the notes after them.", "structure": {"cell": {"a": 4.722, "c": 23.387}, "sites": [["K", "6c", 0, 0, 0.2376], ["At", "3a", 0, 0, 0], ["Cl", "3b", 0, 0, 0.5]], "relaxed_in": "r²SCAN+rVV10", "starting_structure": "a guess, made by putting other elements into another crystal's structure, with its cell estimated from like compounds, by learned potentials and a fit to DFT's volumes"}, "values": {"refractive_index_at_long_wavelengths": 1.72, "electronic_permittivity": 2.96, "refractive_index_at_589_nm": 1.76, "birefringence_at_long_wavelengths": 0.006, "birefringence_at_589_nm": 0.006, "abbe_number": 26, "onset_of_direct_absorption_at_1_per_μm_eV": 4.04, "onset_above_band_gap_eV": 0.05, "onset_of_direct_absorption_at_10_per_μm_eV": 5.67, "direct_absorption_at_589_nm_per_μm": 0, "efficiency_of_an_ideal_solar_cell_0.5_μm_thick_by_direct_absorption_percent": 0.0}, "ground_state": {"method": "r²SCAN+rVV10", "program": "dft", "energy_above_hull_meV_per_atom": 26, "magnetic_order": "none"}, "notes_on_the_results": {"notes": ["Every transition is moved up by 0.45 eV, which makes the least direct gap 3.99 eV, as in HSE06. That is also its band gap.", "The transition across r²SCAN+rVV10's least direct gap, at Γ, is allowed: its Kane energy 2|p|²/m is 2.98 eV, as a mean over polarisations (4.5 across c and 0.00 along c). That is summed over the 2 transitions within about 0.03 eV of the lowest.", "Some polarisation reaches 1 per μm at 4.01 eV, and at 4.85 eV all of them do, a spread of 0.84 eV. By axis, it is first reached at 4.01 eV across c and 4.85 eV along c.", "Up to 11 eV, the mean ε₂, smoothed by 0.1 eV, has peaks of 5.0 at 6.5 eV and 4.6 at 9.0 eV.", "Spin–orbit coupling, which is left out, narrows the least direct gap by 0.92 eV, and may move the onsets by as much. A solar cell's efficiency could be far from this one."]}, "run_times": {"this_property": ["HSE06 single point (4 atoms, 32 k-points): 14 s on 16 vCPUs (Intel Xeon).", "r²SCAN+rVV10 single point with independent-particle optics, 2 runs (4 atoms, 108 k-points): 15 s (1 k-point for the optics, 13 empty bands) and 75 s (27 empty bands, k·p interpolation between the k-points) on 4 vCPUs (Intel Xeon).", "Together these used 9.7 vCPU-minutes."]}}